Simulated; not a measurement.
{"material": "AlN with Lu on 8.33% of the cation sites, as a (0001) film at +3% biaxial strain", "series": ["AlN with 4 X on cation sites, in a cell of 48 formula units, as a film at +3% strain: the element X changes", "AlN with 4 Lu on cation sites, in a cell of 48 formula units, as a film: the strain changes", "AlN with n Lu on cation sites, in a cell of 48 formula units, as a film at +3% strain: the number n changes"], "method": "Plane-wave PAW DFT in our DFT code, with static nuclei, in a neutral periodic cell of 48 formula units, Al44Lu4N48. Structures were searched with the learned potential PET-MAD, which also proposed the steps, and relaxed on r²SCAN+rVV10's forces at the k-point (¼, ¼, ¼). Values in r²SCAN, PBEsol and LDA are each relaxed again in that functional, on its own lattice, and HSE06's are single points on the r²SCAN+rVV10 structures. Energies, gaps and charges are taken on four k-points that include Γ, after a search for lower electronic states, which also tries spin in the main method, and in the others if the gap is narrow. A gap is between the last filled and the first empty level there, a defect's included. The smooth cutoff is centred at 570 eV, or 510 eV in HSE06. The film is a bulk cell with no surfaces, whose plane is held at this strain from the same composition's stress-free wurtzite phase (positive is tensile). Its height is free. The cations are in one fixed quasi-random arrangement. Coordinations are Hoppe's effective ones, with their weighted bond lengths. The dopants' and vacancies' sites aren't searched again in the reversed state, so it can differ in energy. Uniform reversal is a climbing elastic band on which the columns of atoms along c are held in step. The atoms are otherwise free. A barrier is its top over the starting state. That top wasn't tested for a second unstable direction, so a lower way may lie beside it. The polarisation is half the charge that a reversal moves along c, by Berry phases. Those phases, and the images' and the reversed state's energies, are at (¼, ¼, ¼). The steepest slope is the field along c at which the band's own path would run downhill throughout. Nothing is relaxed in a field, so it only estimates the intrinsic coercive field. Real films switch by nuclei and moving walls, at lower fields. The free path holds no atoms, and its barrier depends on the cell's size. It was searched with PET-MAD, on which its way between the saddles rests. The other methods have only the saddle that is highest in the main one.", "known_errors": ["The checks against measurements give mean differences, for r²SCAN+rVV10 unless another method is named. Our marks were set beforehand. A value's is in brackets, and changes between compositions or stresses have to be within 50% of their size, with 80% going the right way.", "The polarisation, against the remanent one of AlScN, AlBN, AlYN, AlGdN, GaScN and ZnMgO films: 7% off on 15 values (mark 10%); the changes are 37% off; 6 of 6 go the right way. This met our marks.", "The steepest slope of a uniform reversal's energy against its polarisation, in stress-free cells, against alloy films' coercive fields: 4.0 times as large on 9 values (mark 50%). This missed our marks. In clamped AlScN it's 6 times. Films switch by nuclei and moving walls.", "That slope's relative changes, against those of coercive fields: the changes are 39% off; 12 of 14 go the right way. This met our marks.", "Barriers have no measured values. Other dopants weren't checked, nor the effects of vacancies.", "VASP's r²SCAN+rVV10 differs by 1% on 6 barriers (of 228 meV per formula unit on average).", "In undoped crystals, on 24 barriers (of 409 meV per formula unit on average), the differences from the RPA are 3% for r²SCAN+rVV10, 4% for r²SCAN, 8% for PBEsol, 4% for LDA and 2% for HSE06.", "The free path is searched twice, the second time harder, and the lower sound one is kept. ", "Our DFT code warns that the Berry phases' mesh is coarse, but 2×2×4 k-points changed 7 polarisations by 0.2% at most.", "Another quasi-random arrangement of the dopants changed 12 uniform barriers by 4% on average, and 19 meV per formula unit at most."], "starting_state": {"r²SCAN+rVV10": {"a_A": 3.251, "c_A": 4.895, "c_over_a": 1.506, "mean_u": 0.3946, "least_and_most_buckling_of_a_column_A": [0.37, 0.56], "volume_per_cation_site_A3": 22.4, "by_element": {"Al": {"coordination": 4.0, "bond_A": 1.923, "bader_charge_e": 2.49}, "Lu": {"coordination": 4.2, "bond_A": 2.178, "bader_charge_e": 1.96}, "N": {"coordination": 3.9, "bond_A": 1.932, "bader_charge_e": -2.45}}, "mean_stress_in_the_plane_GPa": 11.3}, "gap_eV": {"r²SCAN+rVV10": 3.92, "HSE06": 4.65}}, "uniform_reversal": {"by the layered hexagonal structure": {"motion": "Each buckled layer flattens, and buckles the other way.", "barrier_meV_per_formula_unit": {"r²SCAN+rVV10": 195.5, "r²SCAN": 204.1, "PBEsol": 162.6, "LDA": 160.9, "HSE06": 200.2}, "polarisation_uC_per_cm2": {"r²SCAN+rVV10": 112.9, "r²SCAN": 113.1, "PBEsol": 110.9, "LDA": 112.4}, "steepest_slope_as_a_field_there_and_back_MV_per_cm": {"r²SCAN+rVV10": [22.0, 22.0], "r²SCAN": [22.8, 22.7], "PBEsol": [18.8, 18.7], "LDA": [19.0, 19.0]}, "reversed_state's_energy_meV_per_formula_unit": {"r²SCAN+rVV10": 0.3, "r²SCAN": 0.3, "PBEsol": 0.2, "LDA": 0.2}, "r²SCAN+rVV10": {"anions'_mean_travel_against_the_cations_A": 1.032, "effective_charge_of_an_anion_over_that_travel_e": -3.06, "images": {"charge_switched_uC_per_cm2": [0.0, 8.1, 18.8, 33.3, 52.6, 78.9, 112.9, 147.1, 173.2, 192.5, 207.0, 217.7, 225.8], "energy_meV_per_formula_unit": [0.0, 11.4, 41.6, 85.8, 134.7, 177.4, 195.5, 177.2, 134.7, 86.0, 42.0, 11.7, 0.3], "largest_force_left_eV_per_A": 0.03}}, "top": {"r²SCAN+rVV10": {"a_A": 3.251, "c_A": 4.324, "c_over_a": 1.33, "mean_u": 0.5, "least_and_most_buckling_of_a_column_A": [0.0, 0.0], "volume_per_cation_site_A3": 19.79, "by_element": {"Al": {"coordination": 4.1, "bond_A": 1.903, "bader_charge_e": 2.52}, "Lu": {"coordination": 4.7, "bond_A": 2.134, "bader_charge_e": 1.91}, "N": {"coordination": 4.0, "bond_A": 1.913, "bader_charge_e": -2.47}}, "mean_stress_in_the_plane_GPa": -13.1}, "gap_eV": {"r²SCAN+rVV10": 3.41, "HSE06": 4.19}}}}, "lowest_free_path_found": {"search": "PET-MAD relaxed 10 paths, towards 1 reversed state. The one that was kept, by its r²SCAN+rVV10 top, began as the route by the layered hexagonal structure, taken by single columns. It has 19 high summits in PET-MAD, of which r²SCAN+rVV10 refined 1.", "barrier_meV_per_formula_unit": {"r²SCAN+rVV10": 66.2, "r²SCAN": 63.9, "PBEsol": 63.5, "LDA": 65.8, "HSE06": 63.4}, "r²SCAN+rVV10": {"barrier_eV_per_cell": 3.18, "barrier_over_the_lowest_uniform_one": 0.34, "columns_at_the_top": {"under a fifth of the way": 16, "on their way": 1, "over four fifths of the way": 7}}, "top": {"r²SCAN+rVV10": {"a_A": 3.251, "c_A": 4.921, "c_over_a": 1.514, "mean_u": 0.4624, "least_and_most_buckling_of_a_column_A": [-0.57, 0.57], "volume_per_cation_site_A3": 22.52, "by_element": {"Al": {"coordination": 3.9, "bond_A": 1.915, "bader_charge_e": 2.5}, "Lu": {"coordination": 4.3, "bond_A": 2.189, "bader_charge_e": 1.97}, "N": {"coordination": 3.8, "bond_A": 1.924, "bader_charge_e": -2.45}}, "mean_stress_in_the_plane_GPa": 9.4}, "gap_eV": {"r²SCAN+rVV10": 3.6, "HSE06": 4.31}}}, "changes": {"from": "AlN with Lu on 8.33% of the cation sites, as a (0001) film at 0% biaxial strain", "the barrier to uniform reversal by the layered hexagonal structure, in meV per formula unit": {"r²SCAN+rVV10": -206.5, "r²SCAN": -203.1, "PBEsol": -199.4, "LDA": -208.0, "HSE06": -202.9, "methods_agree_on_the_sign": "yes"}, "the barrier on the lowest free path found, in meV per formula unit": {"r²SCAN+rVV10": -12.2, "r²SCAN": -11.1, "PBEsol": -13.1, "LDA": -14.1, "HSE06": -10.9, "methods_agree_on_the_sign": "yes"}, "the polarisation that reverses by the layered hexagonal structure, in μC/cm²": {"r²SCAN+rVV10": -15.3, "r²SCAN": -14.9, "PBEsol": -16.2, "LDA": -16.7, "methods_agree_on_the_sign": "yes"}}, "r²SCAN+rVV10_structure_at_the_top_by_the_layered_hexagonal_structure": {"cell_A": [[9.753, 0.0, 0.0], [0.0, 11.262, 0.0], [0.0, 0.0, 8.649]], "fractional_positions": {"Al": "0.9988 0.0023 0.9737; 0.1646 0.2506 0.9739; 0.0012 0.1671 0.2212; 0.1614 0.4162 0.2160; 0.9942 0.0019 0.4737; 0.1612 0.2512 0.4730; 0.0000 0.1673 0.7259; 0.1599 0.4165 0.7301; 0.9979 0.5001 0.9734; 0.1628 0.7506 0.9725; 0.0027 0.6660 0.2213; 0.1609 0.9154 0.2165; 0.9934 0.4994 0.4738; 0.1589 0.7514 0.4749; 0.0000 0.6647 0.7262; 0.1601 0.9162 0.7308; 0.3308 0.9996 0.9737; 0.5018 0.2435 0.9799; 0.3299 0.1690 0.2159; 0.5026 0.4104 0.2189; 0.5053 0.2449 0.4671; 0.3299 0.1651 0.7315; 0.3299 0.5024 0.9762; 0.4988 0.7525 0.9666; 0.3287 0.6733 0.2149; 0.5002 0.9210 0.2156; 0.5026 0.7534 0.4819; 0.3285 0.6741 0.7316; 0.5035 0.9186 0.7316; 0.6698 0.9994 0.9734; 0.8342 0.2482 0.9742; 0.6700 0.1640 0.2214; 0.8371 0.4104 0.2211; 0.6736 0.9991 0.4739; 0.8342 0.2483 0.4729; 0.6710 0.1606 0.7258; 0.8389 0.4139 0.7262; 0.6724 0.4981 0.9739; 0.8376 0.7525 0.9682; 0.8375 0.9205 0.2214; 0.6754 0.4972 0.4740; 0.8383 0.7529 0.4801; 0.6713 0.6696 0.7257; 0.8361 0.9180 0.7261", "Lu": "0.3312 0.9989 0.4735; 0.5025 0.4120 0.7275; 0.3296 0.5037 0.4691; 0.6676 0.6686 0.2238", "N": "0.0001 0.0042 0.2194; 0.1646 0.2509 0.2188; 0.9996 0.1654 0.4753; 0.1464 0.4106 0.4705; 0.9990 0.0028 0.7280; 0.1659 0.2510 0.7281; 0.9997 0.1676 0.9718; 0.1639 0.4166 0.9764; 0.9971 0.5011 0.2196; 0.1635 0.7500 0.2186; 0.9992 0.6629 0.4767; 0.1445 0.9103 0.4721; 0.9987 0.4996 0.7276; 0.1616 0.7524 0.7289; 0.9989 0.6653 0.9709; 0.1630 0.9167 0.9753; 0.3302 0.0013 0.2124; 0.5005 0.2434 0.2190; 0.3314 0.1849 0.4724; 0.5176 0.4082 0.4636; 0.3293 0.9973 0.7349; 0.5020 0.2275 0.7270; 0.3308 0.1673 0.9749; 0.5002 0.4141 0.9830; 0.3324 0.5024 0.2118; 0.4839 0.7608 0.2192; 0.3313 0.6892 0.4758; 0.5194 0.9126 0.4768; 0.3163 0.5093 0.7337; 0.5004 0.7510 0.7293; 0.3316 0.6703 0.9715; 0.5011 0.9195 0.9702; 0.6689 0.9984 0.2191; 0.8358 0.2464 0.2241; 0.6703 0.1629 0.4704; 0.8351 0.4129 0.4735; 0.6712 0.9976 0.7285; 0.8328 0.2485 0.7231; 0.6702 0.1650 0.9767; 0.8362 0.4126 0.9738; 0.6707 0.4835 0.2189; 0.8522 0.7600 0.2253; 0.6686 0.6655 0.4848; 0.8346 0.9177 0.4751; 0.6858 0.5066 0.7283; 0.8376 0.7532 0.7229; 0.6689 0.6684 0.9642; 0.8352 0.9171 0.9726"}}, "run_times": ["one route's r²SCAN+rVV10 relaxations and elastic bands in our DFT code, with starts and steps from PET-MAD (96 atoms): 943 s on 8 vCPUs (Intel Xeon).", "a search for paths with PET-MAD, and its r²SCAN+rVV10 saddles in our DFT code, 2 runs (96 atoms): 3,671 to 4,514 s each on 16 vCPUs (Intel Xeon).", "r²SCAN+rVV10 single points in our DFT code, with a search for lower electronic states and Bader charges (96 atoms): 877 s on 8 vCPUs (Intel Xeon).", "the phases, bands and saddle relaxed again in r²SCAN, in our DFT code, with steps from PET-MAD (96 atoms): 700 s on 8 vCPUs (Intel Xeon).", "r²SCAN single points in our DFT code, with a search for lower electronic states (96 atoms): 100 s on 8 vCPUs (AMD EPYC).", "the phases, bands and saddle relaxed again in PBEsol, in our DFT code, with steps from PET-MAD (96 atoms): 1,220 s on 8 vCPUs (Intel Xeon).", "PBEsol single points in our DFT code, with a search for lower electronic states (96 atoms): 83 s on 8 vCPUs (Intel Xeon).", "the phases, bands and saddle relaxed again in LDA, in our DFT code, with steps from PET-MAD (96 atoms): 513 s on 8 vCPUs (Intel Xeon).", "LDA single points in our DFT code, with a search for lower electronic states (96 atoms): 58 s on 8 vCPUs (Intel Xeon).", "HSE06 single points in our DFT code, with a search for lower electronic states (96 atoms): 818 s on 16 vCPUs (Intel Xeon).", "r²SCAN+rVV10 single points in our DFT code, with a search for lower electronic states and Berry phases (96 atoms): 152 s on 8 vCPUs (AMD EPYC).", "r²SCAN single points in our DFT code, with a search for lower electronic states and Berry phases (96 atoms): 185 s on 8 vCPUs (AMD EPYC).", "PBEsol single points in our DFT code, with a search for lower electronic states and Berry phases (96 atoms): 173 s on 8 vCPUs (Intel Xeon).", "LDA single points in our DFT code, with a search for lower electronic states and Berry phases (96 atoms): 238 s on 8 vCPUs (Intel Xeon)."]}